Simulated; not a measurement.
{"formula": "La2CrPt3As4", "space_group": "P-4m2", "property": "orbital make-up of the electronic states", "method": {"name": "r²SCAN, with Löwdin's projections of the states", "program": "our DFT code", "known_error": "In our tests on 61 crystals, our DFT code and VASP agreed within 0.05 eV on a centre and 1 point on a share nine times in ten, but another choice of orbitals often changes a share by 10 to 60% of itself, and typically moves a centre by 0.1 eV, or by 0.3 for an early metal's d and 0.7 for a metal's p."}, "notes": ["Our DFT code projects the states on free atoms' orbitals, made orthogonal by Löwdin's method, and our own script averages over energy, so counts and shares are approximate.", "A shell's centre is the mean energy of the middle 80% of its filled states, over all its element's atoms, and its marks are the means around their 10% and 90% points. Its count includes its share of the bonds, so a formally empty shell has one too.", "Energies are from the Fermi level, and states are counted down to −12 eV, or −17 for La 5d, Cr 3d, As 4s and As 4p. A shell may have gaps between its marks, so its centre is a mean and needn't be a level. Weight in a distant band can pull a mark far out, and the centre too.", "Densities of states are of both spins, and are converged to about 5%, except beside narrow peaks and in dips. Those at the Fermi level are averaged over about 0.1 eV, so beside a steep edge they take in its tail.", "The rest of the states lies in shells that aren't named, such as most elements' outer s, or in no orbital, as between the atoms. Most metals' empty p shells aren't projected on, so their neighbours' counts and shares take in part of that weight.", "The d shell of La is wide enough to take in part of the neighbours' states, so its weight in the filled states and at the Fermi level can be too high.", "The f shell of La is empty in the free atom, so its count is mixed in from other states, and its weight in the filled states and at the Fermi level depends much on the projection.", "These states are calculated without spin–orbit coupling, which would split Pt 5d.", "The remaining notes are on the crystal's structure and ground state.", "r²SCAN puts the magnetic metals Cr, Fe and Co too low in energy beside many of their compounds, so one that has been made can seem unstable, most of all where that element is among its competing phases.", "r²SCAN can give a metal moments that are too large, or that the real one lacks, and can choose the wrong order."], "caution": "The crystal's structure or ground state is in some doubt; see the notes after the results.", "values": {"filled_shells": {"La 5d": {"electrons_per_atom": 2.1, "centre_eV": -3.2, "lower_mark_eV": null, "upper_mark_eV": -0.7}, "La 4f": {"electrons_per_atom": 0.2, "centre_eV": -2.02, "lower_mark_eV": -5.2, "upper_mark_eV": -0.4}, "Cr 3d": {"electrons_per_atom": 5.0, "centre_eV": -1.97, "lower_mark_eV": -4.3, "upper_mark_eV": -0.5}, "Pt 5d": {"electrons_per_atom": 8.8, "centre_eV": -4.09, "lower_mark_eV": -6.1, "upper_mark_eV": -1.9}, "As 4s": {"electrons_per_atom": 1.6, "centre_eV": -11.9, "lower_mark_eV": -13.3, "upper_mark_eV": -5.3}, "As 4p": {"electrons_per_atom": 3.6, "centre_eV": -4.41, "lower_mark_eV": -6.9, "upper_mark_eV": -1.2}}, "states_at_the_fermi_level_per_eV_per_atom": 0.32, "mean_states_per_eV_per_atom_in_ranges_from_the_fermi_level": {"−1.5 to 0 eV": 0.46, "−0.3 to 0 eV": 0.28, "0 to 0.3 eV": 0.33, "0 to 1.5 eV": 0.51}, "shares_at_the_fermi_level_percent": {"As 4p": 27, "Pt 5d": 22, "La 5d": 19, "Cr 3d": 15, "La 4f": 5, "As 4s": 5, "the rest": 7}, "states_at_the_fermi_level_per_eV_per_atom_of_its_element": {"La 5d": 0.31, "La 4f": 0.077, "Cr 3d": 0.49, "Pt 5d": 0.23, "As 4s": 0.037, "As 4p": 0.22}}, "structure": {"cell": {"a": 4.458, "c": 10.004}, "sites": [["La", "2g", 0, 0.5, 0.2547], ["Cr", "1a", 0, 0, 0], ["Pt", "1b", 0.5, 0.5, 0], ["Pt", "2g", 0, 0.5, 0.6158], ["As", "1c", 0.5, 0.5, 0.5], ["As", "1d", 0, 0, 0.5], ["As", "2g", 0, 0.5, 0.8676]], "relaxed_in": "r²SCAN", "starting_structure": "a calculated one from the Alexandria database"}, "ground_state": {"method": "r²SCAN", "program": "our DFT code", "energy_above_hull_meV_per_atom": 103, "magnetic_order": "antiferromagnetic", "kind_of_order_is_decided_in_this_method": false}, "notes_on_the_results": {"notes": ["Part of La 5d lies far down, among the s bands, which pull its lower mark down to −9.2 eV, so that isn't given as a value.", "Within 1.5 eV of the Fermi level the density of states, per eV and atom and averaged over about 0.1 eV, is highest (1.04) at the upper end of that range. Within 1.5 eV of the Fermi level it is lowest (0.26) at −0.15 eV.", "The remaining notes are on the crystal's structure and ground state.", "The magnetic order is undecided, since the lowest states are too close to rank with confidence."]}, "run_times": {"this_property": ["Our DFT code, r²SCAN single point with density of states (20 atoms, 192 k-points, 900-point k-mesh for the density of states, spin-polarised): 3.4 min on 16 vCPUs (Intel Xeon)."]}}